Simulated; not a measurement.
{"formula": "VPt3", "space_group": "Pm-3m", "property": "surface energy and work function", "of": {"face": "(1 1 0)", "terminations": ["VPt, with 2 Pt at 1.38 Å beneath it as cut", "2 Pt, with VPt at 1.38 Å beneath it as cut"]}, "method": {"name": "r²SCAN on a slab", "program": "dft", "known_error": "In our r²SCAN tests on four faces of Fe and Ni, work functions were 0.25 to 1.0 eV too low, and Fe's mean surface energy matched measurement; other magnets' are untested."}, "notes": ["The slab was started in the crystal's magnetic order, and no other was tried at the face.", "The surface stress is rough: in our test on one face of a metal, it went from 0.8 to 1.9 N/m with the mesh and the thickness.", "The moments are sizes, for each element's outermost atoms, however deep those lie. Each is within a sphere whose radius is about 0.4 of its atom's shortest bond, so a change in that bond at the face changes the value by that alone.", "The cut breaks 27.9 Pt–Pt (2.76 Å) and 27.9 V–Pt (2.76 Å) bonds per nm², for the two new faces together.", "The slab's two sides differ, so its energy and stress are their means, and any pair of numbers is in the order of the terminations.", "The slab is bare and stoichiometric. A learned potential (PET-OMat) chose its cut and starting positions, from which r²SCAN relaxed it, with its middle held. A reconstruction may have been missed, and no other thickness was tried.", "The values leave out spin–orbit coupling.", "The remaining notes are on the crystal's structure and ground state.", "r²SCAN can give a metal moments that are too large, or that the real one lacks, and can choose the wrong order."], "structure": {"cell": {"a": 3.899}, "sites": [["V", "1a", 0, 0, 0], ["Pt", "3c", 0, 0.5, 0.5]], "relaxed_in": "r²SCAN", "starting_structure": "a measured one from the Crystallography Open Database", "slab": {"atoms": 16, "thickness_A": 11.0, "surface_cell": {"a": 3.9, "b": 5.51, "gamma": 90.0}}}, "values": {"mean_surface_energy_J_per_m2": 2.31, "work_function_eV": [4.16, 5.02], "mean_tensile_surface_stress_averaged_over_directions_N_per_m": 2.1, "outer_atoms_move_out_from_slab_middle_A": [{"V": -0.14, "Pt": -0.18}, {"Pt": -0.07}], "moment_within_spheres_of_topmost_atoms_μB": [{"V": 1.85}, {"V": 1.48}], "their_moment_within_spheres_in_the_crystal_μB": [{"V": 1.69}, {"V": 1.69}]}, "ground_state": {"method": "r²SCAN", "program": "dft", "energy_above_hull_meV_per_atom": 0, "magnetic_order": "ferromagnetic"}, "notes_on_the_results": {"notes": ["Another cut of this face gives 2.32 J/m²."]}, "run_times": {"this_property": ["The learned potential PET-OMat, first guess at the structure, which DFT may not use (4 atoms): 7 s on 4 vCPUs (Intel Xeon).", "The learned potential PET-OMat, screening and relaxations of candidate slabs, 3 runs (at most 96 atoms): from 23 s (1 face) to 53 s (8 faces) on 16 vCPUs, summing to 1.7 min.", "r²SCAN relaxation in a fixed cell, 5 runs (spin-polarised, cell with vacuum): from 2.2 min (12 atoms, 100 k-points, 4 steps) to 14 min (32 atoms, 35 k-points, 5 steps) on 16 vCPUs (AMD EPYC), summing to 29 min.", "r²SCAN single point, 7 runs (spin-polarised): from 57 s (8 atoms, 1,700 k-points) to 6.3 min (32 atoms, 70 k-points, cell with vacuum) on 16 vCPUs (AMD EPYC), summing to 20 min.", "r²SCAN single point, 3 runs (4 atoms, spin-polarised): from 40 s (3,332 k-points) to 2.2 min (3,360 k-points) on 4 vCPUs (AMD EPYC), summing to 4.7 min.", "Together these used 14 vCPU-hours.", "These runs were for 5 cuts of its faces together."]}}